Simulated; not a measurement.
{"formula": "Ag2CuSbS4", "space_group": "I-42m", "property": "electronic permittivity and Born charges", "method": {"name": "HSE06 perturbation theory, with the ions held, on the structure from r²SCAN", "program": "dft", "known_error": "In our tests of HSE06 on 19 crystals without moments, the electronic permittivity was typically 2% from the measured one, and at worst 35% too low."}, "notes": ["HSE06, or a U, can also open a gap in a crystal that is really a metal, and an insulator's response then doesn't apply to it.", "The structure's stability wasn't tested in HSE06.", "The remaining notes are on the crystal's structure and ground state.", "The ground state's two gaps alone don't show whether spin–orbit coupling has inverted the bands.", "r²SCAN puts Cu's and Ag's filled d levels too high, so such a compound's gap is typically 0.6 to 1.1 eV too narrow, and can close."], "caution": "Some of these results are doubtful; see the notes after them.", "values": {"electronic_permittivity": null, "refractive_index": null, "principal_refractive_indices": null, "birefringence": null, "reflectance_below_the_gap": null, "electronic_polarisability_Å3_per_formula_unit": null, "electronic_permittivity_tensor": null, "born_charges_e": null}, "structure": {"cell": {"a": 5.452, "c": 12.05}, "sites": [["Ag", "4d", 0, 0.5, 0.25], ["Cu", "2a", 0, 0, 0], ["Sb", "2b", 0, 0, 0.5], ["S", "8i", 0.2422, 0.2422, 0.1125]], "relaxed_in": "r²SCAN", "starting_structure": "a calculated one from the Alexandria database"}, "ground_state": {"method": "r²SCAN", "program": "dft", "energy_above_hull_meV_per_atom": 33, "magnetic_order": "none"}, "notes_on_the_results": {"notes": ["The numbers that follow are only as calculated, and are too unsure to count as results. The response to a field didn't converge with the k-points of our usual mesh, and no finer one was run.", "Electronic permittivity ε∞, with the ions held: 7.98 in the plane of a and b and 7.48 along c, with a mean of 7.81. Well below the gap and above the vibrations, the mean gives a refractive index of 2.795, and the birefringence is 0.090, with the lower index for a field along c.", "Born charges in e, as means over directions: Ag +1.17, Cu +0.88, Sb +3.06, S −1.57 (principal values −2.47, −1.18 and −1.06).", "The crystal has no gap in r²SCAN, and a separate run found one of 0.69 eV in HSE06. Band gap in HSE06, with spin–orbit coupling: 0.67 eV, against 0.69 eV without it.", "Where the gap without exact exchange is narrow or closed, as it is here, HSE06's electronic permittivity can be far off."]}, "run_times": {"this_property": ["HSE06 single point (8 atoms, 75 k-points): 22 s on 16 vCPUs (AMD EPYC).", "HSE06 DFPT permittivity and Born charges with their ground state (8 atoms, 75 k-points): 8.4 min on 32 vCPUs (AMD EPYC).", "Together these used 4.6 vCPU-hours."]}}